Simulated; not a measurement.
{"formula": "Rb2NaNpF6", "space_group": "P-1", "property": "effective masses", "method": {"name": "r²SCAN without spin–orbit coupling or phonons, as the bare bands' conductivity masses, averaged over each edge's carriers at 300 K", "program": "The DFT code and BoltzTraP2 26.3.1"}, "notes": ["A carrier's mass is the harmonic mean over directions.", "The distance to the next band is the least at one k-point, among the states within 0.1 eV of the edge.", "A density-of-states mass is that of one band with both spins which would hold as many carriers.", "The moments are held in their order, which a real crystal may have lost at 300 K. Another order, even of nearly the same energy, can halve or double a heavy mass.", "Values are capped at 50 mₑ. A heavier mass is only rough, and the interpolation's noise can make it far too light.", "In reality an actinide's 5f bands are much changed by spin–orbit coupling and by correlation, which are left out, so the figures for any edge that is made of them are only a rough guide.", "Coordinates of k are in the reciprocal axes of the conventional cell.", "The remaining notes are on the crystal's structure and ground state.", "The crystal's structure is within 0.1 Å of space group C2/m.", "A partly filled 5f shell has several states in r²SCAN, and a calculation can end in one that is up to 0.1 eV per atom above the lowest, with another gap and another ranking of the magnetic orders. An order of the 5f electrons can distort a crystal far more here than it really does: in our tests it strained a cubic one by 3.5%.", "The ground state's moments on neptunium are the spins alone, without the orbital moments that spin–orbit coupling brings. The real moments on neptunium, and their order, may be quite different, or they may vanish.", "r²SCAN puts the filled 5f levels of neptunium too high and the empty ones too low, so the real gap may be much wider than r²SCAN's, as it was by 1.5 to 2 eV in our tests of three dioxides.", "With spin–orbit coupling a gap in r²SCAN is usually too narrow, so it needn't be nearer the real one than the gap without.", "r²SCAN can choose the wrong magnetic order, or give one to a crystal that really has none."], "caution": "Some of these results are doubtful; see the notes after them.", "values": {"electron_mass_mₑ": 0.52, "electron_masses_by_direction_mₑ": {"at 9° from the normal to the ac plane": 0.5, "at 7° from a": 0.51, "at 7° from c": 0.54}, "electron_density_of_states_mass_mₑ": 0.33, "effective_density_of_conduction_states_at_300_K_per_cm3": 4.7e+18, "conduction_bottom_at": "Γ", "distance_to_the_next_conduction_band_of_its_spin_eV": 0.24, "distance_to_the_conduction_bottom_of_the_other_spin_eV": 0.14, "hole_mass_mₑ": "over 50", "hole_masses_by_direction_mₑ": {"at 11° from [011]": "over 50", "at 19° from a": "over 50", "at 17° from [01−1]": "over 50"}, "hole_density_of_states_mass_mₑ": 30, "effective_density_of_valence_states_at_300_K_per_cm3": 4.2e+21, "valence_top_at": "zone-boundary point k = (0.5, −0.5, 0.5)", "distance_to_the_next_valence_band_of_its_spin_eV": 0.18, "distance_to_the_valence_top_of_the_other_spin_eV": "over 3"}, "structure": {"cell": {"a": 6.309, "b": 6.313, "c": 6.466, "alpha": 119.11, "beta": 90.17, "gamma": 119.88}, "sites": [["Rb", "2i", 0.2586, 0.5145, 0.7708], ["Na", "1a", 0, 0, 0], ["Np", "1f", 0.5, 0, 0.5], ["F", "2i", 0.2069, 0.9103, 0.2036], ["F", "2i", 0.2553, 0.4984, 0.3211], ["F", "2i", 0.2921, 0.0801, 0.7922]], "relaxed_in": "r²SCAN", "starting_structure": "a calculated one, made by putting other elements into a structure from the Materials Project or the Crystallography Open Database and relaxing it with the learned potential PET-OMat"}, "ground_state": {"method": "r²SCAN", "program": "dft", "energy_above_hull_meV_per_atom": 57, "magnetic_order": "ferromagnetic", "kind_of_order_is_decided_in_this_method": false}, "notes_on_the_results": {"notes": ["The valence band comes within 0.02 eV of its top at Γ too.", "Holes, whose edge lies at the zone-boundary point k = (0.5, −0.5, 0.5): 330 mₑ at 11° from [011], 450 at 19° from a and 3200 at 17° from [01−1], with a harmonic mean of 540. Their band comes within 0.02 eV of that edge at Γ, where the gap counts as direct. Their density-of-states mass, that of one band with both spins which would hold as many carriers as all their valleys do, is 30.3 mₑ. At the edge's own wavevector, the next band of its spin lies 0.20 eV lower. Among the states within 0.1 eV of the edge, that vertical distance falls to about 0.18 eV. The other spin's edge lies about 5.61 eV lower.", "The gap of these bands, 1.37 eV, is well under HSE06's, 2.69, so their edges may be other states than the real ones, or have other shapes.", "The remaining notes are on the crystal's structure and ground state.", "The crystal's relaxation began in space group I4/m with 10 atoms in the primitive cell, and didn't keep that symmetry.", "The magnetic order is undecided, since the lowest states are too close to rank with confidence.", "The gap depends on the order: in r²SCAN and on the same k-points, another state, with opposed spins and no net moment, has a gap that is 0.07 eV wider."], "on_the_method": {"known_error": "We have no test on magnets or on bands as narrow as its holes', whose masses depend strongly on the functional, and whose real carriers often hop as small polarons."}}, "run_times": {"this_property": ["r²SCAN single point with band energies, 6 runs (10 atoms, 6×6×6 k-mesh, spin-polarised): from 55 s (bands at 1 k-point) to 1.8 min (bands at 320 k-points) on 16 vCPUs (Intel Xeon), summing to 7.9 min.", "BoltzTraP2, band interpolation and Boltzmann transport (10 atoms, 7 bands, 567 irreducible k-points): 13 s on 4 vCPUs (AMD EPYC).", "Together these used 2.1 vCPU-hours."]}}